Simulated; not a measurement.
{"formula": "Sr2Ca2Bi2Se", "space_group": "I4/mmm", "property": "Seebeck coefficient against doping and temperature", "of": {"carriers": "electrons"}, "method": {"name": "Boltzmann equation at a constant relaxation time, on HSE06's bands with spin–orbit coupling, as our own script fitted them to its levels and r²SCAN's", "program": "The DFT code and BoltzTraP2 26.3.1", "known_error": "In our tests on 16 doped crystals with gaps under 1 eV in r²SCAN, it missed 66 measured coefficients by 20 μV/K in the median, and nine in ten by under 70. Our checks add no k-points between the lines that a note describes, so a value can occasionally be off by several times what they show, above all where many bands cross near an edge, as in a supercell."}, "notes": ["Each mass is that of one parabolic band with as many electrons and the same conductivity or Seebeck coefficient. Those are of the electrons alone, and count the undoped crystal's own among them.", "The values without an axis are for grains of all orientations side by side.", "While one sign of carrier conducts, the coefficient depends on how the relaxation time changes with energy, and not on its length. The second set of values has scattering in proportion to the density of states, which in doped crystals missed measurements by more, nearly always falling short, and sometimes had the wrong sign.", "The highest power factor is sought among the dopings of 10¹⁷ to 10²¹ per cm³ that give the coefficient the carriers' own sign, and leave the Fermi level within 0.5 eV of the gap.", "Doping only moves the Fermi level in the static crystal's bands, which is crude at 10²¹ per cm³. Phonon drag and polarons are left out, and whether the crystal can be so doped or so heated isn't calculated.", "The remaining notes are on the crystal's structure and ground state.", "The ground state's two gaps alone don't show whether spin–orbit coupling has inverted the bands.", "Without spin–orbit coupling, the gap in r²SCAN+rVV10 of a compound of Pb, Bi or Po can be far wider than the real one, as it is in PbTe and Bi₂Te₃.", "With spin–orbit coupling a gap in r²SCAN+rVV10 is usually too narrow, unless the bands are inverted, so it needn't be nearer the real one than the gap without."], "caution": "Some of these results are doubtful; see the notes after them.", "values": {"net_doping_per_cm3": [1e+18, 1e+19, 1e+20, 1e+21], "seebeck_coefficient_microvolt_per_K": {"300 K": [-161, null, -46, null], "600 K": [-287, null, -84, null], "900 K": [-308, -232, -127, null]}, "seebeck_coefficient_with_scattering_by_density_of_states_microvolt_per_K": {"300 K": [null, null, 3, null], "600 K": [-187, -38, null, null], "900 K": [-239, -91, null, null]}, "seebeck_coefficient_by_axis_microvolt_per_K": {"a": {"300 K": [-159, -75, -54, null], "600 K": [-287, -159, -99, null], "900 K": [-328, -244, -146, null]}, "c": {"300 K": [null, null, null, null], "600 K": [null, null, null, null], "900 K": [null, null, null, null]}}, "conductivity_over_relaxation_time_1e18_per_ohm_m_s": {"300 K": [0.34, null, 11, null], "600 K": [null, null, 10, null], "900 K": [null, 1.5, 9.0, null]}, "conductivity_over_relaxation_time_by_axis_1e18_per_ohm_m_s": {"a": {"300 K": [0.34, 2.4, 12, null], "600 K": [0.26, 2.0, 11, null], "900 K": [0.24, 1.5, 9.9, null]}, "c": {"300 K": [null, null, null, null], "600 K": [null, null, null, null], "900 K": [null, null, null, null]}}, "undoped_seebeck_coefficient_microvolt_per_K": {"300 K": null, "600 K": null, "900 K": -166}, "undoped_seebeck_coefficient_with_scattering_by_density_of_states_microvolt_per_K": {"300 K": null, "600 K": -408, "900 K": -275}, "undoped_seebeck_coefficient_by_axis_microvolt_per_K": {"a": {"300 K": -654, "600 K": -328, "900 K": -209}, "c": {"300 K": null, "600 K": null, "900 K": null}}, "undoped_conductivity_over_relaxation_time_1e18_per_ohm_m_s": {"300 K": 5e-05, "600 K": null, "900 K": 0.14}, "undoped_conductivity_over_relaxation_time_by_axis_1e18_per_ohm_m_s": {"a": {"300 K": 4.5e-05, "600 K": 0.014, "900 K": 0.13}, "c": {"300 K": 6.1e-05, "600 K": null, "900 K": null}}, "undoped_carriers_of_each_sign_per_cm3": {"300 K": 100000000000000.0, "600 K": 4.4e+16, "900 K": 5.6e+17}, "fermi_level_above_the_conduction_band_bottom_eV": {"300 K": [0.04, 0.18, 0.36, null], "600 K": [-0.02, 0.14, 0.34, null], "900 K": [-0.11, 0.07, 0.3, null]}, "conductivity_mass_in_electron_masses": {"300 K": [0.083, null, 0.25, null], "600 K": [null, null, 0.27, null], "900 K": [null, 0.19, 0.31, null]}, "seebeck_mass_in_electron_masses": {"300 K": [0.068, null, 0.34, null], "600 K": [0.1, null, 0.32, null], "900 K": [0.16, 0.2, 0.35, null]}, "highest_power_factor_over_relaxation_time_1e10_W_per_m_K2_s": {"300 K": null, "600 K": null, "900 K": null}, "doping_at_that_power_factor_per_cm3": {"300 K": null, "600 K": null, "900 K": null}, "seebeck_coefficient_at_that_power_factor_microvolt_per_K": {"300 K": null, "600 K": null, "900 K": null}, "with_a_coefficient_of_at_least_100_microvolt_per_K": {"highest_power_factor_over_relaxation_time_1e10_W_per_m_K2_s": {"300 K": null, "600 K": null, "900 K": null}, "doping_at_that_power_factor_per_cm3": {"300 K": null, "600 K": null, "900 K": null}, "seebeck_coefficient_at_that_power_factor_microvolt_per_K": {"300 K": null, "600 K": null, "900 K": null}}, "gap_of_these_bands_eV": 0.48}, "structure": {"cell": {"a": 5.328, "c": 17.425}, "sites": [["Sr", "4e", 0, 0, 0.1771], ["Ca", "4c", 0, 0.5, 0], ["Bi", "4e", 0, 0, 0.3696], ["Se", "2a", 0, 0, 0]], "relaxed_in": "r²SCAN+rVV10", "starting_structure": "a calculated one from the Alexandria database"}, "ground_state": {"method": "r²SCAN+rVV10", "program": "dft", "energy_above_hull_meV_per_atom": 77, "magnetic_order": "none"}, "notes_on_the_results": {"notes": ["The bands are r²SCAN's, corrected by a fit to HSE06's own levels at 63 k-points. Near the edges the fit misses a point that is left out of it by about 20 meV, on average.", "The bands have a gap of 0.48 eV, against a gap of 0.58 eV in r²SCAN with spin–orbit coupling. HSE06 was made self-consistent on a thin k-mesh, which can widen a narrow gap by about 0.05 eV.", "Within 0.3 eV of their bottom, the conduction bands have minima at Γ (one valley) and at the zone-boundary point k = (0, 0, 1) (one valley, 0.22 eV higher). Here k is in the reciprocal axes of the conventional cell. Valleys with a barrier of under 15 meV between them count as one. Where two bands cross, the interpolation can make the crossing look like a valley.", "The sums count the calculated bands' states within 1.2 eV of the band edges, with BoltzTraP2's limit on the Fermi function's argument (fd._FD_XMAX) set to 60. For the second set, our script finds the mean squared velocity at each energy in bins of 0.005 meV, on up to eight randomly shifted k-meshes.", "BoltzTraP2 interpolated the bands from 201 k-points that symmetry leaves distinct, and misses further points near the edges by about 1 meV. The crystal's lattice planes lie up to 8.7 Å apart, so each k-point near a band edge was put on a line of 12 across the zone, at right angles to those planes. As a check, the sums were repeated with lines of half as many, and with a Fourier series that is smoother from one line to the next, each time with other random shifts. That changes the given tables of Seebeck coefficients and conductivities by 5% or less, with a coefficient's size taken as at least 86 μV/K and at most 500. Any that it changes by over 5%, or doesn't give, is null, as is an axis's coefficient wherever its conductivity is. So is any mass or power factor that rests on one, or itself changes by over 10%, or whose best doping isn't settled.", "The undoped crystal's own electrons and holes change the coefficient by 10 μV/K or more up to 10¹⁸ per cm³ at 900 K, and the second set's often at heavier doping and lower temperature too. Those values hang on the gap, and on giving electrons and holes the same relaxation time.", "The undoped values hang on the gap, and the coefficient above all on the assumption that electrons and holes have the same relaxation time. At 300 and 600 K they hold only for a perfect crystal, since a real one's defects can outnumber so few carriers.", "A Seebeck coefficient is also null where the Fermi level would lie over 0.5 eV beyond the gap, which wasn't calculated."]}, "run_times": {"this_property": ["r²SCAN single point, 2 runs (7 atoms): 10 s (147 k-points) and 11 s (36 k-points) on 4 vCPUs (Intel Xeon).", "r²SCAN single point with band energies, 2 runs (7 atoms, 100 k-points): 18 s (bands at 6 k-points) and 19 s (bands at 60 k-points) on 4 vCPUs (Intel Xeon).", "r²SCAN+SOC single point with band energies, 3 runs (7 atoms, 72 k-points): from 15 s (bands at 20 k-points) to 17 s (bands at 26 k-points) on 16 vCPUs (Intel Xeon), summing to 49 s.", "r²SCAN+SOC single point with band energies, 4 runs (7 atoms, 72 k-points): from 20 s (bands at 6 k-points) to 37 s (bands at 8 k-points) on 4 vCPUs (Intel Xeon), summing to 1.9 min.", "Gaussian-process model of a hybrid's correction to the bands, 5 runs: 1 s each on 4 vCPUs (AMD EPYC), summing to 5 s.", "HSE06+SOC single point with band energies, 4 runs (7 atoms, 25 k-points, light settings): from 66 s (bands at 13 k-points) to 7.3 min (bands at 18 k-points) on 16 vCPUs (Intel Xeon), summing to 12 min.", "r²SCAN+SOC single point with band energies (7 atoms, 72 k-points, bands at 137 k-points): 2.0 min on 16 vCPUs (Intel Xeon).", "BoltzTraP2, band interpolation and Boltzmann transport, 3 runs (7 atoms, 7 bands): from 12 s to 13 s (both of those: 201 irreducible k-points) on 4 vCPUs (AMD EPYC), summing to 38 s.", "BoltzTraP2, band interpolation and search for valleys (7 atoms, 7 bands, 70 irreducible k-points): 6 s on 4 vCPUs (AMD EPYC).", "Together these used 4.2 vCPU-hours."]}}